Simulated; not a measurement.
{"formula": "NiAsO4", "space_group": "I4_1md", "property": "phonon spectrum", "method": {"name": "harmonic phonons by finite displacements in r²SCAN+U", "program": "The DFT code for the forces and phonopy 4.13 for the interpolation, with our own scripts for the force constants and sums", "known_error": "In our tests of r²SCAN on magnetic insulators, mostly with a U, the highest optical frequency at Γ, without any longitudinal shift, was typically 1% from the measured one and at worst 35% (17 crystals), and the entropy, which lacks the spins' part, up to 22% too low (4)."}, "notes": ["The force constants are from frozen waves at 4 distinct wavevectors, on a superlattice that is at least 10 Å across.", "The LO–TO splitting is from Born charges and ε∞ found by perturbation theory with PBEsol+U, on the crystal as relaxed in PBEsol+U, with a U of 6.2 eV on Ni, so the longitudinal modes and the highest frequency are less sure than the rest.", "The optical frequencies at Γ are without the shift of the longitudinal modes.", "The sums over the modes are given whether or not the crystal survives to each temperature, and leave out anharmonicity, thermal expansion and the spins' part.", "An instability between the calculated wavevectors could be missed, as could a weak one to a uniform strain.", "The Debye temperature is that of a Debye spectrum with the same mean frequency, and can lie far from the usual one, which rests on the sound waves.", "Wavevectors q are in the reciprocal axes of the conventional cell.", "The remaining notes are on the crystal's structure and ground state.", "In our tests on oxides, the gap in r²SCAN with a U missed measured ones by 0.5 eV on average, and was about as often too wide as too narrow.", "r²SCAN+U can choose the wrong magnetic order, or give one to a crystal that really has none."], "caution": "Some of these results are doubtful; see the notes after them.", "structure": {"cell": {"a": 6.273, "c": 5.7}, "sites": [["Ni", "4a", 0, 0, 0], ["As", "4a", 0, 0, 0.4881], ["O", "8b", 0, 0.188, 0.254], ["O", "8b", 0, 0.1901, 0.732]], "relaxed_in": "r²SCAN+U (U = 2.4 eV on Ni)", "starting_structure": "a calculated one from the Alexandria database"}, "values": {"has_imaginary_modes": false, "highest_frequency_cm-1": 787, "optical_frequencies_at_gamma_cm-1": [141, 180, 180, 220, 220, 224, 284, 301, 301, 315, 323, 323, 333, 333, 397, 414, 421, 506, 506, 528, 540, 540, 581, 595, 616, 639, 639, 643, 669, 669, 751, 765, 773], "highest_longitudinal_frequency_at_gamma_cm-1": 777, "frequencies_at_zone_boundary_cm-1": {"q = (0, 0, 1)": [123, 123, 170, 170, 191, 191, 253, 253, 267, 267, 290, 290, 307, 307, 345, 345, 350, 350, 411, 411, 508, 508, 547, 547, 584, 584, 602, 602, 632, 632, 668, 668, 713, 713, 764, 764], "q = (1/2, 0, 1/2)": [127, 131, 172, 191, 209, 218, 228, 238, 239, 269, 283, 305, 307, 319, 329, 330, 341, 349, 353, 384, 506, 521, 548, 558, 570, 583, 604, 608, 618, 640, 645, 667, 700, 728, 762, 787], "q = (1/2, 1/2, 0)": [152, 152, 168, 168, 194, 194, 228, 228, 248, 248, 277, 277, 298, 298, 322, 322, 380, 380, 431, 431, 485, 485, 526, 526, 586, 586, 609, 609, 633, 633, 655, 655, 713, 713, 781, 781]}, "dispersion_cm-1": {"(ζ, 0, 0)": {"ζ = 0": [0, 0, 0, 141, 180, 210, 220, 224, 228, 284, 301, 315, 319, 323, 326, 333, 353, 397, 414, 421, 505, 506, 528, 540, 547, 581, 595, 616, 639, 639, 643, 669, 672, 751, 765, 773], "ζ = 1/2*": [65, 109, 175, 179, 193, 208, 212, 232, 245, 247, 285, 298, 300, 315, 335, 337, 366, 384, 415, 424, 490, 508, 520, 546, 573, 586, 594, 612, 629, 633, 655, 673, 688, 738, 761, 785], "ζ = 1": [123, 123, 170, 170, 191, 191, 253, 253, 267, 267, 290, 290, 307, 307, 345, 345, 350, 350, 411, 411, 508, 508, 547, 547, 584, 584, 602, 602, 632, 632, 668, 668, 713, 713, 764, 764]}, "(ζ, ζ, 0)": {"ζ = 0": [0, 0, 0, 141, 180, 210, 220, 224, 228, 284, 301, 315, 319, 323, 326, 333, 353, 397, 414, 421, 505, 506, 528, 540, 547, 581, 595, 616, 639, 639, 643, 669, 672, 751, 765, 773], "ζ = 1/4*": [78, 100, 109, 178, 180, 207, 213, 223, 230, 282, 295, 299, 313, 313, 323, 325, 364, 398, 412, 431, 493, 496, 517, 534, 573, 594, 606, 607, 620, 639, 656, 663, 677, 745, 769, 780], "ζ = 1/2": [152, 152, 168, 168, 194, 194, 228, 228, 248, 248, 277, 277, 298, 298, 322, 322, 380, 380, 431, 431, 485, 485, 526, 526, 586, 586, 609, 609, 633, 633, 655, 655, 713, 713, 781, 781]}, "(0, 0, ζ)": {"ζ = 0": [0, 0, 0, 141, 180, 180, 220, 220, 224, 284, 301, 301, 315, 323, 323, 333, 333, 397, 414, 424, 505, 505, 540, 540, 553, 581, 616, 624, 639, 639, 669, 669, 672, 751, 765, 777], "ζ = 1/2*": [126, 126, 175, 175, 211, 234, 234, 235, 261, 261, 275, 297, 302, 302, 310, 323, 347, 347, 347, 400, 537, 538, 555, 555, 580, 580, 607, 607, 629, 636, 644, 644, 700, 732, 764, 777], "ζ = 1": [123, 123, 170, 170, 191, 191, 253, 253, 267, 267, 290, 290, 307, 307, 345, 345, 350, 350, 411, 411, 508, 508, 547, 547, 584, 584, 602, 602, 632, 632, 668, 668, 713, 713, 764, 764]}}, "density_of_states": {"bin_width_cm-1": 40, "percent_of_modes": [0, 1, 2, 4, 7, 9, 8, 10, 8, 5, 3, 0, 4, 9, 4, 10, 7, 3, 2, 6]}, "mean_frequency_cm-1": 426, "mean_frequency_by_element_cm-1": {"Ni": 312, "As": 277, "O": 492}, "debye_temperature_of_the_mean_frequency_K": 818, "widest_gap_cm-1": 52, "branch_groups": [{"branches": 20, "range_cm-1": [0, 433], "kinetic_energy_percent": {"O": 48, "Ni": 27, "As": 26}}, {"branches": 14, "range_cm-1": [485, 751], "kinetic_energy_percent": {"O": 90}}, {"branches": 2, "range_cm-1": [758, 787], "kinetic_energy_percent": {"O": 95}}], "zero_point_energy_meV_per_atom": 79.3, "vibrational_free_energy_meV_per_atom": {"50 K": 79, "100 K": 79, "200 K": 73, "298 K": 61, "600 K": -9, "1000 K": -155}, "vibrational_entropy_J_per_K_mol_atoms": {"50 K": 0.4, "100 K": 2.4, "200 K": 8.5, "298 K": 14.6, "600 K": 28.9, "1000 K": 40.8}, "isochoric_heat_capacity_J_per_K_mol_atoms": {"50 K": 1.2, "100 K": 5.3, "200 K": 12.8, "298 K": 17.5, "600 K": 22.6, "1000 K": 24.0}, "isochoric_specific_heat_at_298_K_J_per_g_K": 0.53, "mean_on_site_force_constant_N_per_m": {"Ni": 404, "As": 443, "O": 261}, "rms_displacement_along_one_axis_at_298_K_Å": null, "rms_displacement_along_one_axis_at_0_K_Å": {"Ni": 0.034, "As": 0.033, "O": 0.052}, "rms_displacement_by_axis_at_298_K_Å": null}, "ground_state": {"method": "r²SCAN+U", "program": "dft", "energy_above_hull_meV_per_atom": 104, "magnetic_order": "ferromagnetic"}, "notes_on_the_results": {"notes": ["The zone's boundary is listed only where a wave doubles the cell. The softest mode there has 69% of its kinetic energy on As, 17% on Ni and 14% on O, and moves the atoms mostly perpendicular to c. As moves furthest.", "In the interpolation, a few waves near zero frequency give 36% of the atoms' mass-weighted mean square displacement when warm. So the displacements at 298 K are unsettled and may be far off, and those at 0 K and the sums at 50 to 200 K are less sure than the rest.", "The forces are those of its calculated ferromagnetic order at 0 K.", "The dispersion's lines are in the reciprocal axes of the conventional cell, and run from Γ up to the wave that doubles the primitive cell. A point with * is interpolated, which is least sure for the lowest branches, and can make a real mode imaginary. At ζ = 0 the longitudinal modes have their shift for that direction. Here the interpolation may well make the lowest modes too soft."]}, "run_times": {"this_property": ["r²SCAN+U single point (12 atoms, 8×8×8 k-mesh, spin-polarised): 45 s on 4 vCPUs (AMD EPYC).", "r²SCAN+U single point, 49 runs (spin-polarised): from 32 s (12 atoms, 8×8×8 k-mesh) to 90 s (24 atoms, 256 k-points) on 16 vCPUs, summing to 52 min.", "PBEsol+U single point, 6 runs (12 atoms, spin-polarised): from 5 s (45 k-points, light settings) to 19 s (360 k-points) on 4 vCPUs (AMD EPYC), summing to 69 s.", "PBEsol+U search for the lowest filling of the orbitals, 2 runs (12 atoms, 3×3×3 k-mesh, spin-polarised, light settings): 6 to 7 s each on 4 vCPUs (AMD EPYC).", "PBEsol+U relaxation (12 atoms, 192 k-points, spin-polarised, 5 steps): 27 s on 4 vCPUs (AMD EPYC).", "PBEsol+U single point with band energies (12 atoms, 7×7×7 k-mesh, bands at 107 k-points, spin-polarised): 15 s on 16 vCPUs (AMD EPYC).", "PBEsol+U single point with band energies, 2 runs (12 atoms, 7×7×7 k-mesh, spin-polarised): 21 s (bands at 17 k-points) and 23 s (bands at 24 k-points) on 4 vCPUs (AMD EPYC).", "PBEsol+U DFPT permittivity and Born charges with their ground state (12 atoms, 7×7×7 k-mesh, further k-points of its own for the field's response, spin-polarised): 41 s on 16 vCPUs (AMD EPYC).", "phonopy, phonon spectrum and thermal properties from given force constants (12 atoms): 3 s on 4 vCPUs (AMD EPYC).", "phonopy, phonon density of states from given force constants (12 atoms): 2 s on 4 vCPUs (AMD EPYC).", "phonopy, phonon dispersion from given force constants (12 atoms): 2 s on 4 vCPUs (AMD EPYC).", "Together these used 14 vCPU-hours."]}}